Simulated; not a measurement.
{"formula": "AlAs", "crystal": "AlAs", "space_group": "F-43m", "property": "how much a point defect lowers the lattice thermal conductivity", "of": {"defect": "Hf on Al's site", "site": "4a (0, 0, 0)", "charge": 1, "unpaired_electrons": 0, "guest's_distance_from_that_site_in_r²SCAN_Å": 0.01, "masses_amu": {"Hf": 178.5, "Al": 27.0}, "1e20_per_cm3_as_percent_of_the_atoms": 0.23}, "series": ["Defects on Al's site in AlAs, at a charge of +1, as scatterers of heat", "Hf on Al's site in AlAs, at each charge, as a scatterer of heat", "Hf on Al's site in different crystals, at a charge of +1, as a scatterer of heat"], "method": {"programs": "VASP 6.6.1 for the forces, phono3py 4.13 for three-phonon scattering and the Boltzmann equation, FourPhonon 1.3 for four-phonon scattering, and our own scripts for the sum over the three lowest branches, isotope scattering (by Tamura's formula), relaxations, force constants and T-matrix", "steps": ["The defect's spin and starting structure were taken from a separate search of ours in VASP, among several structures. By that search's energies in r²SCAN, set against HSE06's band edges, this is its stable charge for Fermi levels from 0 to 1.66 eV above the valence-band top, in a gap of 2.09 eV.", "It was relaxed in r²SCAN in supercells of 64 and 216 sites, and from r²SCAN's structure in HSE06 and in PBEsol in 64, each at that method's own lattice constants, in a uniform background charge. Since one k-point can distort a defect in the small supercell, r²SCAN relaxed it there with 4 symmetric ones, and the force that one alone then leaves was taken out of the other two methods' relaxations. Its distances and stretching constants are given for the large supercell in r²SCAN, and for the small one in the other two.", "In each of those, force constants were calculated for the guest and its first neighbours, and for any far-moved or spin-bearing atoms and their neighbours, by moves of ±0.02 Å, with symmetry used for equivalent atoms. In r²SCAN's small supercell that was done for the nearest 17 atoms, out to about the second neighbours, and every method takes the outer ones' part from there. HSE06 and PBEsol take the change from the small supercell to the large one from r²SCAN. Further out, to about 11 Å, the change in the force constants comes from the defect's strain and the pure crystal's third-order constants.", "Each phonon's rate of scattering is the T-matrix's, which holds to all orders for one defect in an endless crystal (after Mingo and others, 2010). It's averaged over the defect's orientations, multiplied by the concentration, and added to the phonon's other rates. A rate that is given for a frequency is a weighted mean over the phonons within about 12% of it, each scaled to it as the fourth power (or within about 20% and as the square, for the pure crystal's). So near a sharp resonance it can be far from the rate at that very frequency. Mass and bonds interfere, so their separate parts don't add up to the whole. A resonance here is a frequency at which one scattering channel's phase shift rises through an odd multiple of π/2, where that channel scatters as strongly as it can. It may be sharp or very broad, and is counted only if the shift goes on by at least 0.1π before it falls back. The shifts are found with the crystal's spectrum smoothed over about 0.2% of its highest frequency, so a resonance that needs a sharper feature of that spectrum, such as a flat band's edge, isn't counted. In 200 tests on coarser grids of frequencies and wavevectors, 96% gave the same result within 3%. In the others the lowest resonance moved by up to 60%, or was found on only one grid.", "The pure crystal was relaxed in each method, at 0 K and with no thermal expansion. HSE06's was relaxed in r²SCAN with the hybrid's change in the forces and stress added, as found in a supercell of 64 atoms.", "Its harmonic force constants come from moving each atom by ±0.02 Å, in r²SCAN in a supercell of 216 atoms. HSE06's and PBEsol's are those, plus the method's own difference from r²SCAN in 64 atoms. Each supercell has one k-point, away from Γ, and a cutoff of 420 eV. The dipoles' long-range part has VASP's Born charges in PBEsol, and the electronic permittivity in r²SCAN from our DFT code. It's multiplied by 0.99 in HSE06 and 0.89 in PBEsol, as fitted to their distant force constants.", "Its third- and fourth-order constants were fitted to the forces in small, randomly shaken supercells, in r²SCAN and in PBEsol. HSE06 has no fit of its own. It takes r²SCAN's, with the third order multiplied by 1.01, the ratio of the two methods' cubic forces in one shaken supercell.", "The conductivity is the lattice's alone, with three-phonon, four-phonon and natural isotope scattering, and is a mean over directions unless one is named. Relaxation times were summed over a mesh of 29,791 wavevectors, except in the three lowest branches, which our own script summed over 6,000 distinct ones that crowd towards Γ. There the three- and four-phonon rates are interpolated, with the three-phonon ones near Γ calculated on meshes two and four times as fine. For longer waves than were calculated, both are taken to fall as the square of the frequency. What the full solution of the Boltzmann equation adds to the relaxation times' result was taken from a mesh of 9,261 wavevectors, and the tunnelling between branches was added."], "known_error": "This method missed our pass mark against measurements at 300 K. For 11 impurities that give few free carriers, r²SCAN's added thermal resistivity is typically off by a factor of 1.6, either way, where the mark was 1.5. The worst three are off by 2.5 to 3, and the conductivity itself typically by 22%. Of 21 pairs of their samples that differ clearly, 15 are in the right order. A twelfth impurity gave no result. It's much worse for dopants that give free carriers. For five in Si, 3C-SiC and GaN, the measured added resistivity is typically four times r²SCAN's, and can be far more, probably because the carriers' own scattering is left out. So these values aren't those of a crystal with that many free carriers. The change in the force constants is cut off beyond the nearest atoms, in every method alike. Against r²SCAN's own forces for a frozen sound wave, on ten dopants, that put the bonds' part of the scattering off by about 10% in the middle of the acoustic band, and by a typical factor of 1.5 (2.7 at worst) at the lowest frequencies tested, either way. Against published calculations of 12 defects, r²SCAN's added resistivity is within 40% for nine. For three shallow dopants it's about two to four times smaller than theirs, which we haven't explained."}, "results": {"r²SCAN": {"mean_conductivity_at_300_K_without_free_carriers_W_per_m_K": {"pure": 99.9, "1e17 per cm³": 99.1, "1e18 per cm³": 92.6, "1e19 per cm³": 66.0, "1e20 per cm³": 27.8, "1e21 per cm³": 8.62}, "defects_per_cm3_that_lower_it_by": {"a tenth": 1.5e+18, "half": 2.5e+19}, "with_1e20_defects_per_cm3": {"fall_at_300_K_percent": 72, "added_thermal_resistivity_at_300_K_m_K_per_kW": 26, "conductivity_at_300_K_with_part_of_the_scattering_W_per_m_K": {"the change of mass alone": 32.8, "the change of the bonds alone": 44.9}, "other_conductivities_W_per_m_K": {"at 200 K": {"pure": 173, "with_defects": 36.5}, "at 400 K": {"pure": 68.4, "with_defects": 22.9}, "at 600 K": {"pure": 39.9, "with_defects": 17.1}, "with boundaries that limit free paths to 20 nm, at 300 K": {"pure": 9.52, "with_defects": 6.72}, "with boundaries that limit free paths to 100 nm, at 300 K": {"pure": 27.6, "with_defects": 12.8}, "with boundaries that limit free paths to 1000 nm, at 300 K": {"pure": 68.7, "with_defects": 19.5}}, "below_which_half_of_the_heat_is_carried_by_relaxation_times_at_300_K": {"frequency_THz": {"pure": 2.5}, "free_path_nm": {"pure": 350}}, "mean_scattering_rates_of_phonons_at_300_K_per_ns": {"0.5 THz": {"by_the_defects": 0.1, "by_their_mass_alone": 0.07, "by_their_bonds_alone": 0.029, "in_the_pure_crystal": 1.0}, "1 THz": {"by_the_defects": 2.6, "by_their_mass_alone": 1.8, "by_their_bonds_alone": 0.52, "in_the_pure_crystal": 3.3}, "1.5 THz": {"by_the_defects": 54, "by_their_mass_alone": 25, "by_their_bonds_alone": 3.4, "in_the_pure_crystal": 4.8}, "2 THz": {"by_the_defects": 200, "by_their_mass_alone": 190, "by_their_bonds_alone": 16, "in_the_pure_crystal": 7.1}, "3 THz": {"by_the_defects": 74, "by_their_mass_alone": 47, "by_their_bonds_alone": 56, "in_the_pure_crystal": 18}, "4 THz": {"by_the_defects": 62, "by_their_mass_alone": 41, "by_their_bonds_alone": 37, "in_the_pure_crystal": 54}}}, "lowest_resonance": {"frequency_THz": 1.8}, "the_guest's_neighbours": [{"to": "4 As", "distance_Å": 2.57, "stretching_constant_eV_per_Å2": 8.7}], "Al's_neighbours_in_the_pure_crystal": [{"to": "4 As", "distance_Å": 2.46, "stretching_constant_eV_per_Å2": 5.8}], "principal_stiffnesses_against_moving_that_atom_alone_eV_per_Å2": {"Hf": [14.2, 14.2, 14.2], "Al in the pure crystal": [10.1, 10.1, 10.1]}}, "HSE06": {"mean_conductivity_at_300_K_without_free_carriers_W_per_m_K": {"pure": 99.6, "1e17 per cm³": 98.6, "1e18 per cm³": 91.9, "1e19 per cm³": 65.4, "1e20 per cm³": 27.5, "1e21 per cm³": 8.45}, "defects_per_cm3_that_lower_it_by": {"a tenth": 1.4e+18, "half": 2.4e+19}, "with_1e20_defects_per_cm3": {"fall_at_300_K_percent": 72, "added_thermal_resistivity_at_300_K_m_K_per_kW": 26, "conductivity_at_300_K_with_part_of_the_scattering_W_per_m_K": {"the change of mass alone": 32.7, "the change of the bonds alone": 43.9}, "other_conductivities_W_per_m_K": {"at 200 K": {"pure": 173, "with_defects": 36.0}, "at 400 K": {"pure": 68.3, "with_defects": 22.7}, "at 600 K": {"pure": 40.2, "with_defects": 17.0}, "with boundaries that limit free paths to 20 nm, at 300 K": {"pure": 9.58, "with_defects": 6.75}, "with boundaries that limit free paths to 100 nm, at 300 K": {"pure": 27.6, "with_defects": 12.9}, "with boundaries that limit free paths to 1000 nm, at 300 K": {"pure": 68.2, "with_defects": 19.5}}, "below_which_half_of_the_heat_is_carried_by_relaxation_times_at_300_K": {"frequency_THz": {"pure": 2.5}, "free_path_nm": {"pure": 360}}, "mean_scattering_rates_of_phonons_at_300_K_per_ns": {"0.5 THz": {"by_the_defects": 0.11, "by_their_mass_alone": 0.071, "by_their_bonds_alone": 0.032, "in_the_pure_crystal": 1.1}, "1 THz": {"by_the_defects": 2.8, "by_their_mass_alone": 1.8, "by_their_bonds_alone": 0.58, "in_the_pure_crystal": 3.3}, "1.5 THz": {"by_the_defects": 65, "by_their_mass_alone": 26, "by_their_bonds_alone": 3.8, "in_the_pure_crystal": 4.5}, "2 THz": {"by_the_defects": 180, "by_their_mass_alone": 190, "by_their_bonds_alone": 18, "in_the_pure_crystal": 7.2}, "3 THz": {"by_the_defects": 73, "by_their_mass_alone": 45, "by_their_bonds_alone": 59, "in_the_pure_crystal": 19}, "4 THz": {"by_the_defects": 62, "by_their_mass_alone": 41, "by_their_bonds_alone": 38, "in_the_pure_crystal": 46}}}, "lowest_resonance": {"frequency_THz": 1.8}, "the_guest's_neighbours": [{"to": "4 As", "distance_Å": 2.57, "stretching_constant_eV_per_Å2": 8.7}], "Al's_neighbours_in_the_pure_crystal": [{"to": "4 As", "distance_Å": 2.46, "stretching_constant_eV_per_Å2": 5.9}], "principal_stiffnesses_against_moving_that_atom_alone_eV_per_Å2": {"Hf": [14.1, 14.1, 14.1], "Al in the pure crystal": [10.2, 10.2, 10.2]}}, "PBEsol": {"mean_conductivity_at_300_K_without_free_carriers_W_per_m_K": {"pure": 70.6, "1e17 per cm³": 69.9, "1e18 per cm³": 65.1, "1e19 per cm³": 48.3, "1e20 per cm³": 22.8, "1e21 per cm³": 7.51}, "defects_per_cm3_that_lower_it_by": {"a tenth": 1.4e+18, "half": 3.2e+19}, "with_1e20_defects_per_cm3": {"fall_at_300_K_percent": 68, "added_thermal_resistivity_at_300_K_m_K_per_kW": 30, "conductivity_at_300_K_with_part_of_the_scattering_W_per_m_K": {"the change of mass alone": 27.9, "the change of the bonds alone": 34.0}, "other_conductivities_W_per_m_K": {"at 200 K": {"pure": 122, "with_defects": 30.4}, "at 400 K": {"pure": 48.3, "with_defects": 18.5}, "at 600 K": {"pure": 28.2, "with_defects": 13.4}, "with boundaries that limit free paths to 20 nm, at 300 K": {"pure": 8.2, "with_defects": 5.8}, "with boundaries that limit free paths to 100 nm, at 300 K": {"pure": 21.5, "with_defects": 10.6}, "with boundaries that limit free paths to 1000 nm, at 300 K": {"pure": 47.8, "with_defects": 16.0}}, "below_which_half_of_the_heat_is_carried_by_relaxation_times_at_300_K": {"frequency_THz": {"pure": 2.1}, "free_path_nm": {"pure": 310}}, "mean_scattering_rates_of_phonons_at_300_K_per_ns": {"0.5 THz": {"by_the_defects": 0.15, "by_their_mass_alone": 0.091, "by_their_bonds_alone": 0.054, "in_the_pure_crystal": 1.4}, "1 THz": {"by_the_defects": 4.5, "by_their_mass_alone": 2.6, "by_their_bonds_alone": 1.1, "in_the_pure_crystal": 3.4}, "1.5 THz": {"by_the_defects": 180, "by_their_mass_alone": 57, "by_their_bonds_alone": 8.0, "in_the_pure_crystal": 5.1}, "2 THz": {"by_the_defects": 100, "by_their_mass_alone": 110, "by_their_bonds_alone": 51, "in_the_pure_crystal": 14}, "3 THz": {"by_the_defects": 67, "by_their_mass_alone": 34, "by_their_bonds_alone": 50, "in_the_pure_crystal": 35}, "4 THz": {"by_the_defects": 52, "by_their_mass_alone": 31, "by_their_bonds_alone": 39, "in_the_pure_crystal": 43}}}, "lowest_resonance": {"frequency_THz": 1.6}, "the_guest's_neighbours": [{"to": "4 As", "distance_Å": 2.56, "stretching_constant_eV_per_Å2": 8.5}], "Al's_neighbours_in_the_pure_crystal": [{"to": "4 As", "distance_Å": 2.46, "stretching_constant_eV_per_Å2": 5.8}], "principal_stiffnesses_against_moving_that_atom_alone_eV_per_Å2": {"Hf": [13.6, 13.6, 13.6], "Al in the pure crystal": [9.6, 9.6, 9.6]}}}, "agreement": "At 300 K, 1e20 of these defects per cm³ lower the mean conductivity by 72% in r²SCAN, 72% in HSE06 and 68% in PBEsol. So the methods agree closely on the added resistivity, whose largest value is 1.14 times the smallest. Beside that of the Al that it replaces, the guest's mean stiffness is 41% higher in r²SCAN, 39% higher in HSE06 and 41% higher in PBEsol. In r²SCAN and HSE06 the change of mass alone scatters more than that of the bonds; in PBEsol the changes of mass and of the bonds scatter about equally. The lowest resonance is at 1.8 THz in r²SCAN, 1.8 THz in HSE06 and 1.6 THz in PBEsol.", "structure": {"host": {"cell_in_Å": {"r²SCAN": {"a": 5.677}, "HSE06": {"a": 5.676}, "PBEsol": {"a": 5.682}}, "sites_in_r²SCAN": [["Al", "4a", 0.0, 0.0, 0.0], ["As", "4c", 0.25, 0.25, 0.25]], "starting_structure": "a measured one from the Crystallography Open Database"}, "the_guest's_place_in_r²SCAN_as_fractions_of_the_cell": [0.001, 0.001, 0.999], "nearby_atoms_in_r²SCAN_in_Å_from_the_guest_with_x_along_a_and_y_in_the_plane_of_a_and_b": [["Hf", 0.0, 0.0, 0.0], ["As", 1.48, 1.48, 1.49], ["As", -1.48, -1.48, 1.48], ["As", -1.49, 1.48, -1.48], ["As", 1.48, -1.49, -1.48], ["Al", 2.88, 2.88, -0.02], ["Al", -2.88, -0.03, -2.88], ["Al", 0.02, 2.88, -2.88], ["Al", 2.88, -0.03, 2.88], ["Al", 2.88, -2.88, 0.03], ["Al", -0.03, -2.88, -2.88], ["Al", 2.88, 0.02, -2.88], ["Al", -2.88, 2.88, 0.03], ["Al", -0.03, 2.88, 2.88], ["Al", -2.88, -2.88, -0.02], ["Al", 0.02, -2.88, 2.88], ["Al", -2.88, 0.02, 2.88]]}, "notes": {"on all the methods": ["These values are for this defect alone, spread at random, with no clusters or precipitates. The higher concentrations may be far more than the crystal can dissolve.", "A charged defect comes with free carriers or with other defects that balance its charge, and their own scattering is left out, as is any heat that carriers conduct. For a shallow dopant, the free carriers can scatter more than the dopant does.", "The charge's pull on the ions is included only within the supercell. In 16 tests in r²SCAN, carrying it on to 11 Å by Coulomb's law typically raised the added resistivity by about 10% (from −4 to +21%), so it's probably a little low here, unless other charges screen that pull. The rates at the lowest frequencies typically rose by half, and at most nearly threefold, while some others fell. In 56 more tests it moved the lowest resonance by over 10% in about a tenth, and at most by a factor of two.", "Spin–orbit coupling is left out.", "In r²SCAN, the added resistivity at 1e20 per cm³ changes by 1.3% without the finest mesh of wavevectors, by relaxation times, and by 0.81% if the second neighbours' own force constants come from the strain alone.", "The pure crystal's own force constants and scattering rates were calculated once beforehand, in 100 core-hours, which the runs below leave out.", "VASP prints its BRMIX warning once in a charged cell's first, rough run, since that starts from neutral atoms' density. That one is harmless."]}, "run_times": ["r²SCAN relaxation in VASP, 2 runs (64 to 216 atoms): 305 to 994 s each on 32 vCPUs (AMD EPYC).", "r²SCAN relaxation in VASP (64 atoms): 66 s on 16 vCPUs (AMD EPYC).", "r²SCAN force constants in VASP (64 atoms): 850 s on 16 vCPUs (AMD EPYC).", "the change in the force constants, and the supercell's stability, 4 runs: 1 to 2 s each on 4 vCPUs (AMD EPYC).", "r²SCAN force constants in VASP, 2 runs (216 atoms): 959 to 1,323 s each on 32 vCPUs (AMD EPYC, Intel Xeon).", "the T-matrix, and the Boltzmann equation in phono3py, 3 runs: 298 to 353 s each on 16 vCPUs (AMD EPYC, Intel Xeon).", "the scattering's phase shifts, for any resonances, 3 runs: 67 to 147 s each on 16 vCPUs (AMD EPYC, Intel Xeon).", "HSE06 relaxation in VASP (64 atoms): 209 s on 16 vCPUs (AMD EPYC).", "HSE06 force constants in VASP (64 atoms): 1,180 s on 16 vCPUs (Intel Xeon).", "PBEsol relaxation in VASP (64 atoms): 56 s on 16 vCPUs (AMD EPYC).", "PBEsol force constants in VASP (64 atoms): 216 s on 16 vCPUs (AMD EPYC)."]}